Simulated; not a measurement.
{"formula": "MgTi4O8", "space_group": "P1", "property": "band gap and magnetic moments under pressure", "method": {"name": "r²SCAN+U (U = 1.4 eV on Ti), from cells of slightly less and more volume with the shape and atoms relaxed, at 0 K", "program": "dft", "known_error": "In our tests of r²SCAN on nine mostly stiff crystals without moments, the gap's dE/d ln V was on average 1.0 eV from the measured one and its dE/dP 7 meV per GPa, though a soft crystal's error per GPa can be many times that, and those tests say nothing of a magnet's slopes."}, "notes": ["The remaining notes are on the crystal's structure and ground state.", "r²SCAN+U can choose the wrong magnetic order, or give one to a crystal that really has none.", "A U can give moments to a compound with one d electron that really has none, as it does the metal SrVO₃, and VO₂, whose ions really pair.", "With a U, an order of the d orbitals can distort a crystal far more than it really does."], "caution": "Some of these results are doubtful; see the notes after them.", "values": {"gap_slope_with_pressure_meV_per_GPa": -36.6, "gap_slope_with_log_volume_eV": 5.16, "least_direct_gap_slope_with_log_volume_eV": null, "log_moment_slope_with_log_volume": 0.34, "hydrostatic_bulk_modulus_GPa": 141}, "structure": {"cell": {"a": 6.582, "b": 7.713, "c": 7.759, "alpha": 60.29, "beta": 67.76, "gamma": 72.56}, "sites": [["Mg", "1a", 0, 0, 0], ["Mg", "1a", 0.0014, 0.5041, 0.0028], ["Ti", "1a", 0.0609, 0.3903, 0.6934], ["Ti", "1a", 0.0616, 0.8926, 0.6878], ["Ti", "1a", 0.2577, 0.2881, 0.2953], ["Ti", "1a", 0.2649, 0.7902, 0.2905], ["Ti", "1a", 0.4539, 0.0349, 0.7014], ["Ti", "1a", 0.4573, 0.5322, 0.7046], ["Ti", "1a", 0.839, 0.1258, 0.3359], ["Ti", "1a", 0.8403, 0.6284, 0.3346], ["O", "1a", 0.1029, 0.1394, 0.685], ["O", "1a", 0.1162, 0.6227, 0.689], ["O", "1a", 0.1757, 0.5254, 0.3674], ["O", "1a", 0.1792, 0.0256, 0.3592], ["O", "1a", 0.3259, 0.4077, 0.0231], ["O", "1a", 0.3273, 0.9108, 0.0148], ["O", "1a", 0.3761, 0.8153, 0.7021], ["O", "1a", 0.3773, 0.2959, 0.7036], ["O", "1a", 0.5105, 0.1807, 0.3846], ["O", "1a", 0.5139, 0.6806, 0.3752], ["O", "1a", 0.7572, 0.9847, 0.6502], ["O", "1a", 0.7689, 0.4906, 0.6488], ["O", "1a", 0.9155, 0.3684, 0.308], ["O", "1a", 0.9158, 0.8732, 0.304], ["O", "1a", 0.9298, 0.7692, 0.0027], ["O", "1a", 0.9376, 0.273, 0.9924]], "relaxed_in": "r²SCAN+U (U = 1.4 eV on Ti)", "starting_structure": "a calculated one from the Materials Project"}, "ground_state": {"method": "r²SCAN+U", "program": "dft", "energy_above_hull_meV_per_atom": 107, "band_gap_eV": 0.78, "magnetic_order": "ferrimagnetic", "kind_of_order_is_decided_in_this_method": false}, "notes_on_the_results": {"notes": ["With 2% less and more volume (steps of 0.02 in ln V), and the shape and atoms relaxed, in the same magnetic order, the pressure changes by +2.93 and −2.70 GPa, which is a bulk modulus of 141 GPa. Each 1% of volume changes a by 0.26%, b by 0.14% and c by 0.40%, and the angles too.", "The r²SCAN+U gap changes by −104 meV when squeezed and by +102 meV when stretched, so dE/d ln V is 5.16 eV and dE/dP is −36.6 meV per GPa.", "The least direct gap changes by −70 meV when squeezed and by +40 meV when stretched. Those make no single slope. The squeezed side alone gives a dE/d ln V of 3.51 eV and the stretched side 1.99, and neither counts as a result.", "The integral of the spin density's size, which is 0.16 μB per atom, changes by −0.74% when squeezed and by +0.64% when stretched, so d ln m/d ln V is 0.34.", "A small strain leads to a lower energy, so the structure may be unstable, and these results are for it with its symmetry kept.", "The remaining notes are on the crystal's structure and ground state.", "The crystal's relaxation began in space group Cm with 13 atoms in the primitive cell, and didn't keep that symmetry.", "Another structure of this formula, one from the Materials Project in space group P1 too but with its atoms arranged differently, lies 29 meV per atom below the crystal.", "Its opposed Ti moments are equal, as in an antiferromagnet, and it counts as ferrimagnetic only because no symmetry relates their sites.", "Against the structure on which the magnetic orders were first compared, the lowest one's relaxation shifts atoms by up to 0.08 Å."]}, "run_times": {"this_property": ["r²SCAN+U relaxation in a fixed cell, 11 runs (26 atoms, 150 k-points, spin-polarised): from 4.3 min (5 steps) to 11 min (7 steps) on 16 vCPUs, summing to 89 min.", "r²SCAN+U single point with band energies, 3 runs (26 atoms, 150 k-points, bands at 40 k-points, spin-polarised): 92 s to 1.8 min each on 16 vCPUs (AMD EPYC), summing to 5.0 min.", "Together these used 25 vCPU-hours."]}}